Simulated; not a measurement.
{"formula": "ZrO2", "space_group": "P4_2/nmc", "property": "a dopant's or impurity's charge states, levels and formation energy", "of": {"defect": "Pd on Zr's site"}, "series": ["Guests on Zr's site in ZrO2 (P4_2/nmc)", "Pd on Zr's site in different crystals"], "results": {"r²SCAN": {"method": {"name": "r²SCAN supercell at one k-point, searched from several starting structures in PBEsol, corrected for its size, and set against HSE06's band edges, with the energies of the states that are stable or nearly so from a larger supercell of 144 atoms", "program": "VASP 6.6.1 for the supercells and the alignment of the band edges, and our DFT code for the host's permittivities, gap in HSE06 and competing phases, with our own scripts for the search, the relaxations and the size correction", "known_error": "As it's run here, against 33 measured levels of 4d and 5d metals on a site (21 in Si or Ge), this method was 0.18 eV off on average, or 14% of the gap (35% at worst), and mostly too high, where guessing mid-gap is 26% off. Any that it didn't find in the gap (5) count as at its edge. That passed our mark. The tests of the method as it's run here weren't blind: the calculation, and our rules for which values count, were refined after results on those cases had been seen, though nothing was fitted to them. Formation energies were checked only for 8 interstitial 3d metals in Si, and were 0.43 eV (16%) from measured ones on average, and mostly too low.", "formation_energies": "They are VASP's, all lowered by 0.10 eV, which is our DFT code's difference from it on single points at a charge of −2, each with its own elements. That is because VASP's PAW files here are lighter. At a charge of +6 the shifted energy still lies about 0.19 eV above our DFT code's."}, "values": {"host_band_gap_in_HSE06_eV": 5.71, "stable_charges": [3, 2, 0, -2, -3, -4], "further_charges_may_be_stable": true, "transition_levels": [{"charges": "+3/+2", "above_valence_band_eV": 0.76, "below_conduction_band_eV": 4.95}, {"charges": "+2/0", "above_valence_band_eV": 1.66, "below_conduction_band_eV": 4.05}, {"charges": "0/-2", "above_valence_band_eV": 2.76, "below_conduction_band_eV": 2.95}, {"charges": "-2/-3", "above_valence_band_eV": 3.9, "below_conduction_band_eV": 1.81}, {"charges": "-3/-4", "above_valence_band_eV": 4.25, "below_conduction_band_eV": 1.46}], "formation_energy_with_fermi_level_at_valence_band_top_eV": {"+3": -1.77, "+2": -1.01, "+1": 1.16, "0": 2.31, "-1": 5.07, "-2": 7.82, "-3": 11.72, "-4": 15.97}, "formation_energy_with_fermi_level_in_mid_gap_eV": 2.11, "growth_for_these_energies": {"favours_the_defect": "most", "chemical_potentials_from_elements_at_0_K_eV": {"Pd": -0.08, "Zr": -8.96}, "in_equilibrium_with": ["O₂ gas at 1000 K and 1 bar", "solid PdO from the Materials Project"]}, "unpaired_electrons": {"+3": 1, "+2": 0, "0": 0, "-2": 0, "-3": 1, "-4": 0}, "capture_of_a_carrier": {"charge_before": 0, "captures": "electron", "zero_phonon_line_eV": 2.95, "relaxation_energy_eV": 1.32, "mean_phonon_energy_meV": 61, "huang_rhys_factor": 21.6, "classical_barrier_to_nonradiative_capture_eV": 0.5, "emission_peak_if_radiative_eV": 1.63, "emission_width_at_300_K_eV": 0.73}}, "bader_charges": {"method": "Bader's partition of r²SCAN's density in our DFT code, on VASP's structures and spins, in units of e. They are usually much smaller than formal charges.", "by_the_cell's_charge": {"+6": {"guest": 1.74, "atom_that_it_replaces": 2.7, "nearest_neighbours": [{"element": "O", "count": 6, "mean_charge": -0.85, "in_the_perfect_crystal": -1.35}]}, "+3": {"guest": 1.62, "atom_that_it_replaces": 2.7, "nearest_neighbours": [{"element": "O", "count": 6, "mean_charge": -1.03, "in_the_perfect_crystal": -1.35}]}, "+2": {"guest": 1.57, "atom_that_it_replaces": 2.7, "nearest_neighbours": [{"element": "O", "count": 6, "mean_charge": -1.06, "in_the_perfect_crystal": -1.35}]}, "0": {"guest": 1.54, "atom_that_it_replaces": 2.7, "nearest_neighbours": [{"element": "O", "count": 6, "mean_charge": -1.17, "in_the_perfect_crystal": -1.35}]}, "−2": {"guest": 0.89, "atom_that_it_replaces": 2.7, "nearest_neighbours": [{"element": "O", "count": 4, "mean_charge": -1.24, "in_the_perfect_crystal": -1.35}]}, "−3": {"guest": 0.55, "atom_that_it_replaces": 2.7, "nearest_neighbours": [{"element": "O", "count": 4, "mean_charge": -1.3, "in_the_perfect_crystal": -1.35}]}, "−4": {"guest": 0.09, "atom_that_it_replaces": 2.7, "nearest_neighbours": [{"element": "O", "count": 2, "mean_charge": -1.26, "in_the_perfect_crystal": -1.35}]}}}, "second_code": {"method": "Our DFT code repeated the stable states in r²SCAN as single points on VASP's structures and spins, with its own PAW files and its own energies of the elements. It then searched each for a lower electronic state, with the spin free and the atoms held. The structures, the band edges, any change in a larger supercell and any hydrogen-like estimate are taken from the first calculation, so those aren't checked.", "levels_above_valence_band": {"(+3/+2)": {"VASP_eV": 0.76, "dft_eV": 0.78, "difference_as_percent_of_the_gap": 0.4}, "(+2/0)": {"VASP_eV": 1.66, "dft_eV": 1.68, "difference_as_percent_of_the_gap": 0.3}, "(0/−2)": {"VASP_eV": 2.76, "dft_eV": 2.74, "difference_as_percent_of_the_gap": -0.2}, "(−2/−3)": {"VASP_eV": 3.9, "dft_eV": 3.84, "difference_as_percent_of_the_gap": -1.1}, "(−3/−4)": {"VASP_eV": 4.25, "dft_eV": 4.22, "difference_as_percent_of_the_gap": -0.6}}, "formation_energy_from_the_elements_in_mid_gap": {"VASP_eV": 11.1, "dft_eV": 10.99, "difference_as_percent": -0.9}, "search_by_charge": {"+6": "It found no state more than 0.05 eV lower.", "+3": "It found no state more than 0.05 eV lower.", "+2": "It found no state more than 0.05 eV lower.", "0": "It found no state more than 0.05 eV lower.", "−2": "It found no state more than 0.05 eV lower.", "−3": "It found no state more than 0.05 eV lower.", "−4": "It found no state more than 0.05 eV lower."}}, "g0w0": {"method": "Our DFT code ran G₀W₀ from r²SCAN, without spin–orbit coupling, on the host's own cell, with a k-mesh of 4×4×3, and on the defect's closed shells, with the supercell's 60 sites and one k-point. A closed shell's quasiparticle gives the level with the atoms held, and our own code corrects that for the cell's size, taking its charge as a point. VASP's energy of the relaxation that follows is added where an electron leaves, and subtracted where one arrives. A level that takes several electrons at once is the mean of its steps. These levels weren't converged in the cell's size or checked against measurements, and a d or f level can depend strongly on the functional from which G₀W₀ starts.", "host's_gap_eV": 6.01, "levels": {"(+3/+2)": {"r²SCAN's_level_as_percent_of_HSE06's_gap": 13, "G₀W₀'s_level_above_its_valence_band_eV": 0.43, "as_percent_of_its_gap": 7, "steps": [{"from_charge": 2, "to_charge": 3, "G₀W₀'s_level_with_the_atoms_held_eV": 0.06, "r²SCAN's_relaxation_energy_eV": 0.56, "change_in_a_larger_supercell_eV": -0.18}]}, "(+2/0)": {"r²SCAN's_level_as_percent_of_HSE06's_gap": 29, "G₀W₀'s_level_above_its_valence_band_eV": 1.53, "as_percent_of_its_gap": 25, "steps": [{"from_charge": 2, "to_charge": 1, "G₀W₀'s_level_with_the_atoms_held_eV": 3.79, "r²SCAN's_relaxation_energy_eV": 1.6, "change_in_a_larger_supercell_eV": -0.05}, {"from_charge": 0, "to_charge": 1, "G₀W₀'s_level_with_the_atoms_held_eV": 0.41, "r²SCAN's_relaxation_energy_eV": 0.57, "change_in_a_larger_supercell_eV": -0.04}]}, "(0/−2)": {"r²SCAN's_level_as_percent_of_HSE06's_gap": 48, "G₀W₀'s_level_above_its_valence_band_eV": 2.66, "as_percent_of_its_gap": 44, "steps": [{"from_charge": 0, "to_charge": -1, "G₀W₀'s_level_with_the_atoms_held_eV": 3.98, "r²SCAN's_relaxation_energy_eV": 1.32, "change_in_a_larger_supercell_eV": 0.07}, {"from_charge": -2, "to_charge": -1, "G₀W₀'s_level_with_the_atoms_held_eV": 0.78, "r²SCAN's_relaxation_energy_eV": 1.87, "change_in_a_larger_supercell_eV": -0.06}]}, "(−2/−3)": {"r²SCAN's_level_as_percent_of_HSE06's_gap": 68, "G₀W₀'s_level_above_its_valence_band_eV": 3.94, "as_percent_of_its_gap": 66, "steps": [{"from_charge": -2, "to_charge": -3, "G₀W₀'s_level_with_the_atoms_held_eV": 5.19, "r²SCAN's_relaxation_energy_eV": 1.36, "change_in_a_larger_supercell_eV": 0.12}]}, "(−3/−4)": {"r²SCAN's_level_as_percent_of_HSE06's_gap": 75, "G₀W₀'s_level_above_its_valence_band_eV": 4.34, "as_percent_of_its_gap": 72, "steps": [{"from_charge": -4, "to_charge": -3, "G₀W₀'s_level_with_the_atoms_held_eV": 2.4, "change_in_a_larger_supercell_eV": 0.19}]}}}}, "HSE06": {"method": {"name": "HSE06 supercell at one k-point, with the atoms relaxed from where r²SCAN left them after a search in PBEsol, and corrected for its size, with r²SCAN's changes of energy in a larger supercell of 144 atoms", "program": "Our DFT code, after the semilocal runs in VASP 6.6.1, with our own scripts for the search, the relaxations and the size correction", "known_error": "As it's run here, against 33 measured levels of 4d and 5d metals on a site (21 in Si or Ge), this method was 0.12 eV off on average, or 10% of the gap (32% at worst), and mostly too high, where guessing mid-gap is 26% off. Any that it didn't find in the gap (6) count as at its edge. That passed our mark. The tests of the method as it's run here weren't blind: the calculation, and our rules for which values count, were refined after results on those cases had been seen, though nothing was fitted to them."}, "values": {"host_band_gap_eV": 5.71, "stable_charges": null, "transition_levels": [{"charges": "+2/0", "above_valence_band_eV": 1.78, "below_conduction_band_eV": 3.93}, {"charges": "0/-2", "above_valence_band_eV": 2.49, "below_conduction_band_eV": 3.22}, {"charges": "-2/-3", "above_valence_band_eV": 3.84, "below_conduction_band_eV": 1.87}, {"charges": "-3/-4", "above_valence_band_eV": 4.36, "below_conduction_band_eV": 1.35}]}}, "DD-RSH-CAM": {"method": {"name": "DD-RSH-CAM supercell at one k-point, with the atoms relaxed from where r²SCAN left them after a search in PBEsol, and also from where the other hybrid did, and corrected for its size, with r²SCAN's changes of energy in a larger supercell of 144 atoms", "program": "Our DFT code, after the semilocal runs in VASP 6.6.1, with our own scripts for the search, the relaxations and the size correction", "known_error": "As it's run here, against 31 measured levels of 4d and 5d metals on a site (21 in Si or Ge), this method was 0.17 eV off on average, or 13% of the gap (32% at worst), and mostly too high, where guessing mid-gap is 25% off. Any that it didn't find in the gap (6) count as at its edge. That passed our mark. It gave no value for 2 more. The tests of the method as it's run here weren't blind: the calculation, and our rules for which values count, were refined after results on those cases had been seen, though nothing was fitted to them."}, "values": {"host_band_gap_eV": 6.64, "stable_charges": null, "transition_levels": [{"charges": "+2/0", "above_valence_band_eV": 2.38, "below_conduction_band_eV": 4.25}, {"charges": "0/-1", "above_valence_band_eV": 2.83, "below_conduction_band_eV": 3.81}, {"charges": "-1/-2", "above_valence_band_eV": 2.91, "below_conduction_band_eV": 3.73}, {"charges": "-2/-3", "above_valence_band_eV": 4.22, "below_conduction_band_eV": 2.42}, {"charges": "-3/-4", "above_valence_band_eV": 5.17, "below_conduction_band_eV": 1.46}]}}}, "formation_energy_from_the_elements_in_mid_gap": {"about": "The guest comes from its element at 0 K, and any atom that it replaces returns to its own, so no compound limits their chemical potentials. The Fermi level is in the middle of HSE06's gap, and each method has its own lowest charge there. The elements have r²SCAN's structures and magnetic orders in each method, but for weak moments and moves worth under 0.05 eV, and any change that r²SCAN found in a larger supercell is added in each. Unless it's noted otherwise, the r²SCAN and rev-vdW-DF2 values are VASP's, shifted by our DFT code's difference from it on single points in r²SCAN. The HSE06 value comes from the same code and supercells as its levels, with no dispersion forces. The rev-vdW-DF2 value comes from single points in VASP on r²SCAN's structures and spins, at each charge within 0.5 eV of the lowest in r²SCAN. HSE06's and rev-vdW-DF2's formation energies haven't been checked against measurements. HSE06's value rests on elemental Pd and Zr, and a hybrid is poorly suited to a metal with partly filled d bands.", "r²SCAN": {"program": "VASP, shifted towards our DFT code", "charge": -2, "energy_eV": 10.99}, "HSE06": {"program": "our DFT code", "charge": -2, "energy_eV": 10.6, "by_charge_with_fermi_level_at_valence_band_top_eV": {"+2": 7.78, "0": 11.33, "−2": 16.3, "−3": 20.14, "−4": 24.5}}, "rev-vdW-DF2": {"program": "VASP, shifted towards our DFT code", "charge": -2, "energy_eV": 10.47}, "agreement": {"on_the_sign": "they agree", "spread_eV": 0.52, "spread_as_percent_of_the_mean_size": 5}}, "explaining_quantities": {"about": "These are for the first supercell, and the charges that came out stable, except those whose energy is only an estimate. Each functional relaxes from the last one's structure, and stops once it's predicted to gain under 8 meV more (16 in r²SCAN, after its first step), so distances may be a few hundredths of an Å off its own minimum, or still the last one's. One k-point can split bonds that should be equal, by as much as 6% for a soft centre in a narrow gap, and so a splitting of that size doesn't show a real distortion. A guest's move off its site may be false too. Orbitals are Kohn–Sham ones at the supercell's one k-point, which misses the band edges, and count from that functional's own valence-band top with no correction for the cell's charge, so they aren't transition levels. The nearest atoms needn't all be bonded.", "host_band_edges_on_r²SCAN's_structure_with_the_mean_potentials_aligned": {"r²SCAN": {"valence_band_top_eV": 0.0, "conduction_band_bottom_eV": 4.59}, "HSE06": {"valence_band_top_eV": -0.72, "conduction_band_bottom_eV": 4.99}}, "host_static_permittivity_in_r²SCAN_principal_values": [18.0, 76.2, 76.2], "r²SCAN": {"moments_and_shares": "within VASP's atomic spheres", "nearest_atoms_of_the_replaced_atom_Å": {"O": [2.08, 2.08, 2.08, 2.08, 2.39, 2.39, 2.39, 2.39]}, "by_charge": {"+6": {"is_settled": false, "nearest_atoms_Å": {"O": [1.89, 1.9, 1.9, 1.95, 2.02, 2.03, 2.73, 2.74]}, "guest_off_its_site_Å": 0.76, "largest_move_of_a_host_atom_Å": 1.14, "the_cell's_moment_μB": 2, "moment_on_the_guest_μB": 0.38, "highest_filled_orbital": {"eV": 0.38, "percent_on_the_guest": 3}, "lowest_empty_orbital": {"eV": 0.89, "percent_on_the_guest": 20}}, "+3": {"nearest_atoms_Å": {"O": [1.94, 1.94, 1.96, 2.02, 2.04, 2.04, 2.78, 2.93]}, "guest_off_its_site_Å": 0.28, "largest_move_of_a_host_atom_Å": 1.32, "the_cell's_moment_μB": 1, "moment_on_the_guest_μB": 0.06, "highest_filled_orbital": {"eV": 0.34, "percent_on_the_guest": 31}, "lowest_empty_orbital": {"eV": 0.7, "percent_on_the_guest": 8}}, "+2": {"nearest_atoms_Å": {"O": [1.93, 1.94, 2.03, 2.04, 2.04, 2.04, 2.8, 2.91]}, "guest_off_its_site_Å": 0.27, "largest_move_of_a_host_atom_Å": 1.32, "the_cell's_moment_μB": 0, "highest_filled_orbital": {"eV": 0.25, "percent_on_the_guest": 34}, "lowest_empty_orbital": {"eV": 2.58, "percent_on_the_guest": 50}}, "0": {"no_atom_moved_in_this_functional": true, "nearest_atoms_Å": {"O": [1.98, 1.98, 2.02, 2.06, 2.06, 3.01, 3.01]}, "guest_off_its_site_Å": 0.41, "largest_move_of_a_host_atom_Å": 0.37, "the_cell's_moment_μB": 0, "highest_filled_orbital": {"eV": 0.43, "percent_on_the_guest": 42}, "lowest_empty_orbital": {"eV": 2.59, "percent_on_the_guest": 52}}, "-2": {"nearest_atoms_Å": {"O": [1.95, 1.96, 2.02, 2.03, 3.01, 3.04], "Zr": [2.99, 3.01]}, "guest_off_its_site_Å": 1.05, "largest_move_of_a_host_atom_Å": 0.35, "the_cell's_moment_μB": 0, "highest_filled_orbital": {"eV": 0.75, "percent_on_the_guest": 59}, "lowest_empty_orbital": {"eV": 3.59, "percent_on_the_guest": 56}}, "-3": {"nearest_atoms_Å": {"O": [2.07, 2.07, 2.21, 2.22, 2.97, 2.97], "Zr": [2.93, 3.02]}, "guest_off_its_site_Å": 1.01, "largest_move_of_a_host_atom_Å": 0.51, "the_cell's_moment_μB": 1, "moment_on_the_guest_μB": 0.71, "highest_filled_orbital": {"eV": 2.41, "percent_on_the_guest": 61}, "lowest_empty_orbital": {"eV": 3.87, "percent_on_the_guest": 66}}, "-4": {"nearest_atoms_Å": {"O": [2.11, 2.55, 2.67, 2.9, 2.98], "Zr": [2.59, 3.05]}, "guest_off_its_site_Å": 1.13, "largest_move_of_a_host_atom_Å": 1.08, "the_cell's_moment_μB": 0, "highest_filled_orbital": {"eV": 2.02, "percent_on_the_guest": 73}, "lowest_empty_orbital": {"eV": 4.66, "percent_on_the_guest": 4}}}}, "HSE06": {"moments_and_shares": "Hirshfeld's and Voronoi's, in our DFT code", "nearest_atoms_of_the_replaced_atom_Å": {"O": [2.07, 2.07, 2.07, 2.07, 2.4, 2.4, 2.4, 2.4]}, "by_charge": {"+6": {"is_settled": false, "nearest_atoms_Å": {"O": [1.88, 1.92, 1.94, 1.96, 1.98, 2.74, 2.75]}, "guest_off_its_site_Å": 0.79, "largest_move_of_a_host_atom_Å": 1.16, "the_cell's_moment_μB": 2, "moment_on_the_guest_μB": 0.16, "highest_filled_orbital": {"eV": 0.4, "percent_on_the_guest": 14}, "lowest_empty_orbital": {"eV": 2.5, "percent_on_the_guest": 9}}, "+2": {"is_settled": false, "nearest_atoms_Å": {"O": [1.92, 1.94, 2.0, 2.02, 2.02, 2.03, 2.78, 2.95]}, "guest_off_its_site_Å": 0.28, "largest_move_of_a_host_atom_Å": 1.32, "the_cell's_moment_μB": 0, "highest_filled_orbital": {"eV": 0.13, "percent_on_the_guest": 17}, "lowest_empty_orbital": {"eV": 3.9, "percent_on_the_guest": 44}}, "0": {"is_settled": false, "nearest_atoms_Å": {"O": [1.97, 1.97, 1.99, 2.0, 2.05, 2.05, 3.04, 3.03]}, "guest_off_its_site_Å": 0.42, "largest_move_of_a_host_atom_Å": 0.37, "the_cell's_moment_μB": 0, "highest_filled_orbital": {"eV": 0.24, "percent_on_the_guest": 22}, "lowest_empty_orbital": {"eV": 3.84, "percent_on_the_guest": 45}}, "-2": {"is_settled": false, "nearest_atoms_Å": {"O": [1.94, 1.95, 2.02, 3.05, 3.08], "Zr": [2.98, 3.0]}, "guest_off_its_site_Å": 1.07, "largest_move_of_a_host_atom_Å": 0.35, "the_cell's_moment_μB": 0, "highest_filled_orbital": {"eV": 0.55, "percent_on_the_guest": 44}, "lowest_empty_orbital": {"eV": 5.0, "percent_on_the_guest": 47}}, "-3": {"is_settled": false, "nearest_atoms_Å": {"O": [2.08, 2.08, 2.23, 2.24, 2.95, 2.96], "Zr": [2.96, 3.05]}, "guest_off_its_site_Å": 0.95, "largest_move_of_a_host_atom_Å": 0.52, "the_cell's_moment_μB": 1, "moment_on_the_guest_μB": 0.73, "highest_filled_orbital": {"eV": 2.23, "percent_on_the_guest": 51}, "lowest_empty_orbital": {"eV": 5.38, "percent_on_the_guest": 54}}, "-4": {"is_settled": false, "nearest_atoms_Å": {"O": [2.11, 2.58, 2.72, 2.91, 2.98], "Zr": [2.58, 3.05]}, "guest_off_its_site_Å": 1.14, "largest_move_of_a_host_atom_Å": 1.04, "the_cell's_moment_μB": 0, "highest_filled_orbital": {"eV": 2.1, "percent_on_the_guest": 62}, "lowest_empty_orbital": {"eV": 5.78, "percent_on_the_guest": 4}}}}, "DD-RSH-CAM": {"moments_and_shares": "Hirshfeld's and Voronoi's, in our DFT code", "nearest_atoms_of_the_replaced_atom_Å": {"O": [2.06, 2.06, 2.06, 2.06, 2.41, 2.41, 2.41, 2.41]}, "by_charge": {"+6": {"is_settled": false, "nearest_atoms_Å": {"O": [1.9, 1.91, 1.91, 1.95, 1.95, 2.02, 2.74, 2.75]}, "guest_off_its_site_Å": 0.8, "largest_move_of_a_host_atom_Å": 1.16, "the_cell's_moment_μB": 2, "moment_on_the_guest_μB": 0.07, "highest_filled_orbital": {"eV": 0.49, "percent_on_the_guest": 10}, "lowest_empty_orbital": {"eV": 4.07, "percent_on_the_guest": 10}}, "+2": {"is_settled": false, "nearest_atoms_Å": {"O": [1.91, 1.94, 1.99, 2.02, 2.02, 2.78, 2.97]}, "guest_off_its_site_Å": 0.3, "largest_move_of_a_host_atom_Å": 1.3, "the_cell's_moment_μB": 0, "highest_filled_orbital": {"eV": 0.05, "percent_on_the_guest": 4}, "lowest_empty_orbital": {"eV": 4.91, "percent_on_the_guest": 44}}, "0": {"is_settled": false, "nearest_atoms_Å": {"O": [1.96, 1.97, 1.99, 1.99, 2.04, 2.05, 3.06, 3.06]}, "guest_off_its_site_Å": 0.43, "largest_move_of_a_host_atom_Å": 0.38, "the_cell's_moment_μB": 0, "highest_filled_orbital": {"eV": 0.1, "percent_on_the_guest": 12}, "lowest_empty_orbital": {"eV": 4.83, "percent_on_the_guest": 45}}, "-1": {"is_settled": false, "nearest_atoms_Å": {"O": [1.96, 1.98, 2.08, 2.28, 2.35, 3.02, 3.03]}, "guest_off_its_site_Å": 0.43, "largest_move_of_a_host_atom_Å": 0.35, "the_cell's_moment_μB": 1, "moment_on_the_guest_μB": 0.71, "highest_filled_orbital": {"eV": 0.81, "percent_on_the_guest": 30}, "lowest_empty_orbital": {"eV": 5.04, "percent_on_the_guest": 48}}, "-2": {"is_settled": false, "nearest_atoms_Å": {"O": [1.94, 1.95, 2.02, 2.03, 3.06, 3.1], "Zr": [2.98, 3.0]}, "guest_off_its_site_Å": 1.07, "largest_move_of_a_host_atom_Å": 0.35, "the_cell's_moment_μB": 0, "highest_filled_orbital": {"eV": 0.39, "percent_on_the_guest": 44}, "lowest_empty_orbital": {"eV": 6.09, "percent_on_the_guest": 46}}, "-3": {"is_settled": false, "nearest_atoms_Å": {"O": [2.1, 2.1, 2.25, 2.25, 2.92, 2.93], "Zr": [3.0, 3.08]}, "guest_off_its_site_Å": 0.89, "largest_move_of_a_host_atom_Å": 0.52, "the_cell's_moment_μB": 1, "moment_on_the_guest_μB": 0.79, "highest_filled_orbital": {"eV": 1.91, "percent_on_the_guest": 47}, "lowest_empty_orbital": {"eV": 6.69, "percent_on_the_guest": 35}}, "-4": {"is_settled": false, "nearest_atoms_Å": {"O": [2.12, 2.61, 2.76, 2.89, 2.98], "Zr": [2.57, 3.08]}, "guest_off_its_site_Å": 1.15, "largest_move_of_a_host_atom_Å": 1.01, "the_cell's_moment_μB": 0, "highest_filled_orbital": {"eV": 2.23, "percent_on_the_guest": 63}, "lowest_empty_orbital": {"eV": 6.69, "percent_on_the_guest": 4}}}}}, "structure": {"host": {"relaxed_in": "r²SCAN", "relaxed_by": "our DFT code", "origin_choice": 2, "cell": {"a": 3.601, "c": 5.227}, "sites": [["Zr", "2a", 0.75, 0.25, 0.75], ["O", "4d", 0.25, 0.25, 0.0532]], "starting_structure": "a calculated one from the Materials Project"}, "defect_in_r²SCAN": {"supercell_vectors_Å": [[3.601, 7.202, -5.227], [3.601, 7.202, 5.227], [7.202, -3.601, -5.227]], "the_16_nearest_atoms_from_the_guest_by_charge_Å": {"+6, not settled": [["O", -1.87, -0.06, -0.27], ["O", 0.19, -1.44, 1.22], ["O", 0.01, -1.22, -1.46], ["O", 1.88, 0.28, -0.43], ["O", 0.01, 1.0, 1.76], ["O", -0.07, 1.84, -0.86], ["O", -1.15, 0.49, 2.42], ["O", 1.24, 0.57, 2.37], ["Zr", 2.05, -1.54, -1.93], ["Zr", -2.02, -1.48, -2.07], ["Zr", 1.79, 2.02, -1.98], ["Zr", -1.81, 2.27, -2.0], ["Zr", 0.08, -3.48, 0.76], ["O", 1.77, 0.19, -3.09], ["O", -2.0, 0.46, -2.94], ["O", -1.66, -3.14, -0.47]], "+3": [["O", -1.86, 0.02, 0.56], ["O", 1.78, 0.01, -0.77], ["O", -0.21, -1.35, -1.41], ["O", -0.17, 1.6, -1.23], ["O", 0.15, -1.65, 1.18], ["O", 0.09, 1.55, 1.32], ["O", -1.94, 0.01, 2.0], ["O", 2.19, -0.09, 1.95], ["Zr", 1.72, 1.77, -2.34], ["Zr", 1.78, -1.73, -2.36], ["Zr", -0.13, 3.44, 0.33], ["O", -1.71, 0.01, -3.13], ["Zr", 3.59, 0.01, 0.31], ["Zr", -1.93, 1.96, -2.39], ["Zr", -0.08, -3.64, 0.34], ["Zr", -1.96, -1.96, -2.46]], "+2": [["O", -1.86, 0.02, 0.54], ["O", 1.78, 0.03, -0.77], ["O", -0.15, -1.53, -1.32], ["O", 0.12, -1.62, 1.23], ["O", -0.18, 1.59, -1.27], ["O", 0.08, 1.59, 1.28], ["O", -1.96, 0.03, 2.0], ["O", 2.15, -0.03, 1.96], ["Zr", 1.77, -1.73, -2.32], ["Zr", 1.73, 1.79, -2.35], ["Zr", -0.14, 3.48, 0.3], ["Zr", -0.05, -3.55, 0.29], ["Zr", 3.58, 0.03, 0.31], ["Zr", -1.91, -1.9, -2.47], ["Zr", -1.94, 1.9, -2.45], ["O", -1.78, 0.0, -3.25]], "0": [["O", 0.03, 1.91, 0.54], ["O", -0.05, -1.91, 0.53], ["O", 1.58, -0.01, 1.25], ["O", -1.61, 0.0, 1.23], ["O", -1.57, 0.0, -1.33], ["O", 1.59, 0.01, -1.32], ["O", -0.01, -2.14, -2.11], ["O", 0.02, 2.14, -2.12], ["Zr", 1.78, 1.89, 2.18], ["Zr", -1.78, -1.91, 2.18], ["Zr", -1.84, 1.85, 2.24], ["Zr", 1.84, -1.86, 2.24], ["Zr", -3.51, -0.02, -0.46], ["Zr", 3.53, 0.01, -0.46], ["O", -0.02, 1.74, 3.2], ["O", 0.02, -1.74, 3.2]], "-2": [["O", 0.96, 1.24, 1.16], ["O", -1.26, -0.97, -1.14], ["O", -1.04, -0.67, 1.6], ["O", 0.7, 1.06, -1.58], ["Zr", -2.92, -0.64, 0.06], ["O", 2.65, -0.73, -1.21], ["Zr", 0.76, 2.92, -0.03], ["O", 0.78, -2.67, 1.23], ["Zr", -1.11, 1.08, -2.69], ["Zr", -1.09, 1.14, 2.69], ["O", 0.76, -2.74, -1.61], ["O", -1.03, 2.94, -1.02], ["O", -2.89, 1.14, 1.05], ["O", 2.77, -0.74, 1.64], ["O", -2.84, 1.13, -1.57], ["O", -1.09, 2.89, 1.58]], "-3": [["O", 0.92, 1.36, 1.25], ["O", -1.38, -0.99, -1.18], ["O", 0.75, 1.29, -1.63], ["O", -1.24, -0.67, 1.71], ["Zr", -2.88, -0.54, 0.13], ["O", 0.81, -2.56, 1.26], ["O", 2.65, -0.65, -1.19], ["Zr", 0.76, 2.93, -0.04], ["Zr", -1.07, 1.11, -2.63], ["Zr", -1.1, 1.2, 2.65], ["O", 0.75, -2.68, -1.58], ["O", 2.79, -0.65, 1.66], ["O", -2.91, 1.26, 1.1], ["O", -1.03, 3.04, -1.01], ["O", -2.82, 1.22, -1.52], ["O", -1.12, 2.97, 1.56]], "-4": [["O", -1.45, 1.39, -0.06], ["O", 1.72, -0.79, 0.95], ["O", 1.49, -0.63, -1.97], ["Zr", 1.35, 1.13, 1.9], ["O", -0.47, -2.58, 0.47], ["O", -2.66, -0.77, 0.87], ["O", -0.49, 1.44, -2.57], ["Zr", -0.41, 2.88, -0.92], ["O", -0.53, 1.37, 2.72], ["Zr", -2.32, 1.09, 1.78], ["O", -2.34, -0.71, -2.02], ["O", 1.23, 2.89, 0.78], ["Zr", 3.09, -0.74, -0.73], ["O", 3.16, 1.12, 0.26], ["Zr", 1.36, -2.56, 1.87], ["O", -0.43, -2.66, -2.36]]}}}, "notes": {"on all the methods": ["Charges from +6 to −4 were calculated, in a supercell of 60 atoms whose images lie 9.6 Å apart. There, at one mean-value k-point, away from Γ, VASP relaxed 177 defect structures with PBEsol, and then, with r²SCAN, the best at each charge that the defect held. A relaxation stops, often at its first step in the second functional, once it is predicted to gain under 4 meV more in the first or 8 meV in the second (16 after its first step), and that gain is counted. One that runs out of steps may have up to 50 meV left. The size correction (after Kumagai and Oba) uses a static permittivity of 18 to 76 by axis. Of the structures in PBEsol, 108 began from random distortions, at charges of +6, +5, +4, +3, +2, +1, 0, −1, −2, −3 and −4, and 14 of these came to no usable end. Where PBEsol left other forms near the best there, the lowest few were relaxed in r²SCAN too. Last, seven in PBEsol began from the best structure of a nearby charge. That stage, with its finds carried to nearby charges, lowered the first supercell's own state by 0.08 eV at +4, 0.36 eV at +3, 0.88 eV at +2 and 0.10 eV at −4. Since the first supercell's size can decide between close structures, three more of them, at charges of +6, +5 and −4, were relaxed in r²SCAN in a larger one too. No clearly lower state came of that.", "Only the nearest neighbours are listed, so longer bonds may be left out.", "Every value leaves out spin–orbit coupling, which in r²SCAN hardly changes the host's gap.", "The host was relaxed with its symmetry kept. On a coarser k-mesh that both codes took, VASP's gap with the supercell's PAW files differs from our DFT code's in HSE06 by +0.002 eV (+0.0%), and in DD-RSH-CAM by +0.007 eV (+0.1%).", "DD-RSH-CAM's share of exact exchange comes from the electronic permittivity in r²SCAN, and wasn't made self-consistent. Fitted to the screening in the random-phase approximation on r²SCAN's bands, its inverse range is 1.49 Å⁻¹.", "The search can still miss a lower structure. In 91 settled defects of a random sample, twelve further random starting structures at each charge that they held lowered the least energy at some Fermi level by over 0.1 eV in 11, in r²SCAN's first supercell. The median of those falls was 0.4 eV (17% of the gap), and the largest 1.9 eV. Counting unstable charges too, 27 of 424 states fell by over 0.1 eV. This record's values include no such further random structures.", "At a charge of +4, +3 and −4, the stage with random starts replaced the search's earlier state, for a gain of under 0.5 eV. That earlier state may not have gone on to any larger supercell or hybrid, where it could be the lower. ", "To scale any error here, 0.1 eV is 1.8% of this crystal's gap in HSE06. The tests and other runs of ours that the methods' notes cite mostly used earlier builds of the programs."], "on r²SCAN": ["Aligned by the mean electrostatic potential, HSE06's valence-band top lies 0.72 eV below r²SCAN's, and its conduction-band bottom 0.40 eV above r²SCAN's, whose gap is 4.59 eV with the supercell's settings. Unless it is said below, a deep level stays put while those edges move, so its depth changes by that edge's shift.", "With r²SCAN, VASP also relaxed the states that are stable or nearly so in a larger supercell, of 144 atoms whose images lie 12.7 Å apart, and corrected them likewise. That changed their energies by +1.24 eV at +6, +1.03 eV at +5, +0.60 eV at +4, +0.27 eV at +3, +0.09 eV at +2, +0.04 eV at +1, −0.01 eV at 0, +0.07 eV at −1, +0.01 eV at −2, +0.13 eV at −3 and +0.32 eV at −4. The results include those changes, while the structures and the relaxation that follows a capture are the first cell's. Any other charge takes the change of the nearest one that was repeated. Counting from the valence-band top, the first cell alone gave (+6/+2) at 1.01 eV; (+2/0) at 1.71 eV; (0/−1) at 2.69 eV; (−1/−2) at 2.81 eV; (−2/−3) at 3.78 eV; (−3/−4) at 4.06 eV. Not all of that is settled. A still larger cell might move (+6/+3), (+3/+2), (−2/−3) and (−3/−4) by up to as much again, either way.", "The level (+2/0) takes more than one electron at once (negative U), and there the charge +1 lies 0.51 eV higher. The level (0/−2) takes more than one electron at once, but there the charge −1 lies 0.00 eV higher, so near that a negative U isn't shown.", "At a charge of −2, it has 4 O at 1.95 to 2.03 Å, where Zr had 8 O at 2.07 to 2.40 Å (of which 4 O are now 3.01 to 3.30 Å away), and lies 1.0 Å off the site. At a charge of −3, with one unpaired electron and 71% of the atoms' spin on one Pd, it has 4 O at 2.07 to 2.22 Å, where Zr had 8 O at 2.07 to 2.40 Å (of which 4 O are now 2.97 to 3.31 Å away), and lies 1.0 Å off the site. At a charge of 0, it has 6 O at 1.98 to 2.06 Å, where Zr had 8 O at 2.07 to 2.40 Å (of which 2 O are now 3.01 Å away), and lies 0.4 Å off the site. At a charge of +2, it has 6 O at 1.93 to 2.04 Å, where Zr had 8 O at 2.07 to 2.40 Å (of which 2 O are now 2.80 to 2.91 Å away), and lies 0.3 Å off the site, and one O atom has moved 1.3 Å off its site, and two O have formed a bond of 1.47 Å.", "At a charge of 0 the defect can capture an electron from the conduction-band bottom, which frees 2.95 eV. The atoms then move, by 2.6 amu^½ Å in mass-weighted distance, and give 1.32 eV to phonons, so the emission peaks at 1.63 eV. Of that relaxation, 0.39 eV is the correction for the cell's size, mostly for the ions' polarisation beyond it. The motion and its forces are only those within the cell. By the forces that set off that motion, the phonons' mean energy is 61 meV, and so the Huang–Rhys factor is 22. That makes the band 0.67 eV wide at half its height in the cold, and 0.73 eV at 300 K. The two states' parabolas cross 0.50 eV up, which is the classical barrier to capture without light. Any error in HSE06's gap passes into these energies. This capture is at the level (0/−1), 2.76 eV above the valence-band top and 2.95 eV below the conduction-band bottom. That isn't among the levels above, since the state at a charge of −1 misses being stable by 0.00 eV where it comes nearest. In that state, with one unpaired electron and 67% of the atoms' spin on one Pd, it has 6 O at 1.99 to 2.31 Å, where Zr had 8 O at 2.07 to 2.40 Å (of which 2 O are now 3.00 Å away), and lies 0.4 Å off the site. Stiff modes rule the phonons' mean energy, so the Huang–Rhys factor is a lower bound. This isn't the light of a transition within Pd's own d or f shells, which wasn't calculated. In our tests of an earlier version of this method in GaN, emission peaks were 0.15 to 0.9 eV too low, or 4 to 26% of its gap.", "Where Pd has a partly filled d or f shell, its levels are less sure, since r²SCAN misplaces such a shell. At a charge of +6 the correction for the cell's size is −0.5 eV. It takes the charge as a point, and hasn't been tested here at so high a charge, so what rests on that state is less sure than usual. The search stops at a charge of +6, though the defect may have more electrons to lose. So a level may be missing, and the formation energy too high where the Fermi level is low. The search stops at a charge of −4, though the defect may have room for more electrons. So a level may be missing, and the formation energy too high where the Fermi level is high.", "At a charge of +6, some of the holes are in a bond between the host's own O atoms. In r²SCAN the lowest such bond that we found in the perfect crystal, calculated likewise, has its own level (+2/0) 1.22 eV above the valence-band top. The defect's state in r²SCAN lies 0.97 eV higher than it would with such holes in such bonds far away, so they are taken as the host's, and that method counts no charge from +6 up. Whether a charge more positive than +3 is stable isn't known, since that turns on an energy that this method can't give.", "These numbers aren't settled, and are only for information. With the Fermi level at the valence-band top, the formation energy came out at −3.92 eV at a charge of +6, −2.93 eV at +5 and −2.46 eV at +4. Counted from the valence-band top, the runs put the level (+6/+3) at 0.72 eV.", "O₂ is taken as no richer than at 1000 K and 1 bar, and all else is at 0 K. With the Fermi level less than 0.59 eV above the valence-band top, or less than 1.80 eV below the conduction-band bottom, its energy is below zero, so it would form until it had pushed the Fermi level back.", "Its structure at a charge of +3 isn't described here, and may differ by bonds that are broken or made. HSE06 often makes so wide a gap too narrow, by a few tenths of an eV or, in the widest, by over 2 eV, so levels may lie further from one edge or both than is given, and one just inside the true gap may be missed. The edges' error also passes into the formation energies of charged states, and of those with a shallow or localised carrier.", "At a charge of +3 or +2, some of the holes are in a bond between the host's own O atoms. In r²SCAN the lowest such bond that we found in the perfect crystal, calculated likewise, has its own level (+2/0) 1.22 eV above the valence-band top. To move two of the defect's holes into one far away would cost 0.50 eV at +3 and 0.89 eV at +2.", "The chemical potentials rest on energies at 0 K in r²SCAN, by our DFT code, of the elements, the host and any competing phases, each relaxed within its symmetry and searched for lower magnetic states in small cells. Those phases were picked from lists of known and predicted crystals by earlier calculations and learned potentials' estimates, so one may have been missed. Unmeasured cells that seem to be only the host with a little of the guest weren't counted."], "on HSE06": ["Our DFT code then relaxed the perfect cell and twelve of the defect's structures in HSE06, on the same lattice. The perfect cell's atoms moved by up to 0.02 Å, which gained 0.02 eV, and the defect's structures were given the same moves beforehand. The valence-band top and the gap of 5.71 eV are HSE06's by our DFT code for the crystal's own cell, whose atoms were relaxed likewise, but on a k-mesh and with its symmetry kept. That hardly changed the gap.", "At a charge of +6, some of the holes are in a bond between the host's own O atoms. In HSE06 the lowest such bond that we found in the perfect crystal, calculated likewise, has its own level (+2/0) 1.36 eV above the valence-band top. The defect's state in HSE06 lies 1.08 eV higher than it would with such holes in such bonds far away, so they are taken as the host's, and that method counts no charge from +6 up. Whether a charge more positive than +2 is stable isn't known.", "At each structure's end our DFT code searched for a lower electronic state, with the net spin free. The atoms were held in that search, so it can miss a state that is lower only once they have moved. For the states that count it found none more than 0.03 eV lower.", "With r²SCAN, VASP also relaxed the states that are stable or nearly so in a larger supercell, of 144 atoms whose images lie 12.7 Å apart, and corrected them likewise. That changed their energies by +1.24 eV at +6, +1.03 eV at +5, +0.60 eV at +4, +0.27 eV at +3, +0.09 eV at +2, +0.04 eV at +1, −0.01 eV at 0, +0.07 eV at −1, +0.01 eV at −2, +0.13 eV at −3 and +0.32 eV at −4. HSE06 wasn't run in that cell, and its energies at those charges are given the same changes. A still larger cell might move a level by up to as much again, either way. Any other charge takes the change of the nearest one that was repeated.", "As the Fermi level rises through the gap, the defect's charge seems to go from +6 to +2, then 0, then −2, then −3, then −4. (+6/+2) isn't settled, and came out 0.73 eV above the valence-band top and 4.98 eV below the conduction-band bottom. It takes more than one electron at once (negative U), and there the charge +5 lies 0.35 eV higher, +4 lies 0.17 eV higher and +3 lies 0.14 eV higher. (+2/0) lies 1.78 eV above the valence-band top and 3.93 eV below the conduction-band bottom. It takes more than one electron at once (negative U), and there the charge +1 lies 1.03 eV higher. (0/−2) lies 2.49 eV above the valence-band top and 3.22 eV below the conduction-band bottom. It takes more than one electron at once, but there the charge −1 lies 0.05 eV higher, so near that a negative U isn't shown. (−2/−3) lies 3.84 eV above the valence-band top and 1.87 eV below the conduction-band bottom. (−3/−4) lies 4.36 eV above the valence-band top and 1.35 eV below the conduction-band bottom.", "Counting from the valence-band top, the study from r²SCAN's energies, in the same gap, has (+6/+3) at 0.72 eV; (+3/+2) at 0.76 eV; (+2/0) at 1.66 eV; (0/−2) at 2.76 eV; (−2/−3) at 3.90 eV; (−3/−4) at 4.25 eV. Not all of that study's levels are settled.", "At a charge of −2, it has 4 O at 1.94 to 2.02 Å, where Zr had 8 O at 2.07 to 2.41 Å (of which 4 O are now 3.05 to 3.33 Å away), and lies 1.1 Å off the site. At a charge of −3, with one unpaired electron and 72% of the atoms' spin on one Pd, it has 4 O at 2.08 to 2.24 Å, where Zr had 8 O at 2.07 to 2.41 Å (of which 4 O are now 2.95 to 3.28 Å away), and lies 1.0 Å off the site. At a charge of 0, it has 6 O at 1.97 to 2.05 Å, where Zr had 8 O at 2.07 to 2.41 Å (of which 2 O are now 3.03 Å away), and lies 0.4 Å off the site. At a charge of +2, it has 6 O at 1.92 to 2.03 Å, where Zr had 8 O at 2.07 to 2.41 Å (of which 2 O are now 2.78 to 2.95 Å away), and lies 0.3 Å off the site, and one O atom has moved 1.3 Å off its site, and two O have formed a bond of 1.41 Å.", "The defect's own relaxation in HSE06 gained 0.48 eV at +6, 0.15 eV at +5, 0.09 eV at +4, 0.16 eV at +3, 0.07 eV at +2, 0.05 eV at +1, 0.02 eV at 0, 0.01 eV at −1, 0.02 eV at −2, 0.03 eV at −3 and 0.05 eV at −4.", "The following capture's numbers are only for information, and aren't settled, since one of its two states isn't counted as stable. At a charge of 0 the defect can capture an electron from the conduction-band bottom, which frees 3.17 eV. The atoms then move, by 2.7 amu^½ Å in mass-weighted distance, and give 1.47 eV to phonons, so the emission peaks at 1.70 eV. Of that relaxation, 0.42 eV is the correction for the cell's size, mostly for the ions' polarisation beyond it. The motion and its forces are only those within the cell. By the forces that set off that motion, the phonons' mean energy is 65 meV, and so the Huang–Rhys factor is 22. That makes the band 0.73 eV wide at half its height in the cold, and 0.79 eV at 300 K. The two states' parabolas cross 0.49 eV up, which is the classical barrier to capture without light. Any error in HSE06's gap passes into these energies. This capture is at the level (0/−1), 2.54 eV above the valence-band top and 3.17 eV below the conduction-band bottom. That isn't among the levels above, since the state at a charge of −1 misses being stable by 0.05 eV where it comes nearest. In that state, with one unpaired electron and 65% of the atoms' spin on one Pd, it has 6 O at 1.98 to 2.32 Å, where Zr had 8 O at 2.07 to 2.41 Å (of which 2 O are now 3.01 Å away), and lies 0.4 Å off the site.", "Where Pd has a partly filled d or f shell, its levels are less sure, since its starting structures and spins come from semilocal functionals, and a hybrid too can misplace such a shell. At a charge of +6 the correction for the cell's size is −0.6 eV. It takes the charge as a point, and hasn't been tested here at so high a charge, so what rests on that state is less sure than usual. The search stops at a charge of +6, though the defect may have more electrons to lose. So a level may be missing where the Fermi level is low. The search stops at a charge of −4, though the defect may have room for more electrons. So a level may be missing where the Fermi level is high.", "HSE06 often makes so wide a gap too narrow, by a few tenths of an eV or, in the widest, by over 2 eV, so levels may lie further from one edge or both than is given, and one just inside the true gap may be missed.", "The search can miss holes that are trapped on separate anions, and the hybrid was given a further start for them only where its notes say so, on one choice of atoms. So a state with several holes may lie lower than any here, by some tenths of an eV or more, which would move or add levels on the valence band's side.", "At a charge of +2, some of the holes are in a bond between the host's own O atoms. In HSE06 the lowest such bond that we found in the perfect crystal, calculated likewise, has its own level (+2/0) 1.36 eV above the valence-band top. To move two of the defect's holes into one far away would cost 0.84 eV at +2."], "on DD-RSH-CAM": ["Our DFT code then relaxed the perfect cell and 13 of the defect's structures in DD-RSH-CAM, on the same lattice. The perfect cell's atoms moved by up to 0.03 Å, which gained 0.08 eV, and the defect's structures were given the same moves beforehand. The valence-band top and the gap of 6.64 eV are DD-RSH-CAM's by our DFT code for the crystal's own cell, whose atoms were relaxed likewise, but on a k-mesh and with its symmetry kept. That widened the gap by 0.03 eV. DD-RSH-CAM's share of exact exchange falls from 100% at short range to 20% at long range, which is the inverse of the crystal's electronic permittivity, and is half way between at 0.3 Å. Where a band edge is made of d levels whose shell isn't full, DD-RSH-CAM's gap can be far too wide: by 1 to 3 eV in the monoxides from MnO to NiO (Liu et al., 2020, J. Phys.: Condens. Matter 32, 015502). In our tests it is 0.7 eV too wide in TiO₂, whose shell is empty, and in LiCoO₂, whose cobalt has no moment, it is 6.5 eV where HSE06 gives 4.2.", "At a charge of +6, some of the holes are in a bond between the host's own O atoms. In DD-RSH-CAM the lowest such bond that we found in the perfect crystal, calculated likewise, has its own level (+2/0) 1.98 eV above the valence-band top. The defect's state in DD-RSH-CAM lies 0.52 eV higher than it would with such holes in such bonds far away, so they are taken as the host's, and that method counts no charge from +6 up. Whether a charge more positive than +2 is stable isn't known.", "At each structure's end our DFT code searched for a lower electronic state, with the net spin free. The atoms were held in that search, so it can miss a state that is lower only once they have moved. For the states that count it found none more than 0.03 eV lower.", "At a charge of +5 the defect was also relaxed from the structure and spin that it has in HSE06, which gave no clearly lower state that it holds tightly.", "With r²SCAN, VASP also relaxed the states that are stable or nearly so in a larger supercell, of 144 atoms whose images lie 12.7 Å apart, and corrected them likewise. That changed their energies by +1.24 eV at +6, +1.03 eV at +5, +0.60 eV at +4, +0.27 eV at +3, +0.09 eV at +2, +0.04 eV at +1, −0.01 eV at 0, +0.07 eV at −1, +0.01 eV at −2, +0.13 eV at −3 and +0.32 eV at −4. DD-RSH-CAM wasn't run in that cell, and its energies at those charges are given the same changes. A still larger cell might move a level by up to as much again, either way. Any other charge takes the change of the nearest one that was repeated.", "As the Fermi level rises through the gap, the defect's charge seems to go from +6 to +2, then 0, then −1, then −2, then −3, then −4. (+6/+2) isn't settled, and came out 1.56 eV above the valence-band top and 5.07 eV below the conduction-band bottom. It takes more than one electron at once (negative U), and there the charge +5 lies 0.82 eV higher, +4 lies 0.31 eV higher and +3 lies 0.21 eV higher. (+2/0) lies 2.38 eV above the valence-band top and 4.25 eV below the conduction-band bottom. It takes more than one electron at once (negative U), and there the charge +1 lies 1.29 eV higher. (0/−1) lies 2.83 eV above the valence-band top and 3.81 eV below the conduction-band bottom. (−1/−2) lies 2.91 eV above the valence-band top and 3.73 eV below the conduction-band bottom. (−2/−3) lies 4.22 eV above the valence-band top and 2.42 eV below the conduction-band bottom. (−3/−4) lies 5.17 eV above the valence-band top and 1.46 eV below the conduction-band bottom.", "Counting from the valence-band top, the study from r²SCAN's energies, in HSE06's gap of 5.7 eV, has (+6/+3) at 0.72 eV; (+3/+2) at 0.76 eV; (+2/0) at 1.66 eV; (0/−2) at 2.76 eV; (−2/−3) at 3.90 eV; (−3/−4) at 4.25 eV. That puts (+6/+3) 4.99 eV, (+3/+2) 4.95 eV, (+2/0) 4.05 eV, (0/−2) 2.95 eV, (−2/−3) 1.81 eV and (−3/−4) 1.46 eV below HSE06's conduction-band bottom. Not all of that study's levels are settled.", "At a charge of −2, it has 4 O at 1.94 to 2.03 Å, where Zr had 8 O at 2.06 to 2.42 Å (of which 4 O are now 3.06 to 3.33 Å away), and lies 1.1 Å off the site. At a charge of −1, with one unpaired electron and 70% of the atoms' spin on one Pd, it has 6 O at 1.96 to 2.35 Å, where Zr had 8 O at 2.06 to 2.42 Å (of which 2 O are now 3.03 Å away), and lies 0.4 Å off the site. At a charge of −3, with one unpaired electron and 76% of the atoms' spin on one Pd, it has 4 O at 2.10 to 2.25 Å, where Zr had 8 O at 2.06 to 2.42 Å (of which 4 O are now 2.92 to 3.23 Å away), and lies 0.9 Å off the site. At a charge of 0, it has 6 O at 1.96 to 2.05 Å, where Zr had 8 O at 2.06 to 2.42 Å (of which 2 O are now 3.06 Å away), and lies 0.4 Å off the site.", "The defect's own relaxation in DD-RSH-CAM gained 1.06 eV at +6, 0.68 eV at +5, 0.22 eV at +4, 0.31 eV at +3, 0.13 eV at +2, 0.11 eV at +1, 0.06 eV at 0, 0.04 eV at −1, 0.06 eV at −2, 0.10 eV at −3 and 0.16 eV at −4.", "At a charge of −1 the defect can capture an electron from the conduction-band bottom, which frees 3.73 eV. Its luminescence isn't settled, since in one parabola the forces would account for under half of the relaxation within the cell (as where a bond forms or breaks, or more rarely where one k-point sets the two states' unlike orientations apart in energy). The atoms then move, by 13.2 amu^½ Å in mass-weighted distance. Any error in DD-RSH-CAM's gap passes into these energies.", "Where Pd has a partly filled d or f shell, its levels are less sure, since its starting structures and spins come from semilocal functionals, and a hybrid too can misplace such a shell. At a charge of +6 the correction for the cell's size is −1.1 eV. It takes the charge as a point, and hasn't been tested here at so high a charge, so what rests on that state is less sure than usual. The search stops at a charge of +6, though the defect may have more electrons to lose. So a level may be missing where the Fermi level is low. The search stops at a charge of −4, though the defect may have room for more electrons. So a level may be missing where the Fermi level is high.", "The charge −1 is stable by only 0.04 eV, which is within this method's error, so it may not be stable at all.", "The search can miss holes that are trapped on separate anions, and the hybrid was given a further start for them only where its notes say so, on one choice of atoms. So a state with several holes may lie lower than any here, by some tenths of an eV or more, which would move or add levels on the valence band's side.", "At a charge of +2, some of the holes are in a bond between the host's own O atoms. In DD-RSH-CAM the lowest such bond that we found in the perfect crystal, calculated likewise, has its own level (+2/0) 1.98 eV above the valence-band top. To move two of the defect's holes into one far away would cost 0.81 eV at +2."]}, "run_times": ["HSE06 single point, with a search for lower states, in our DFT code, 2 runs (60 atoms): 186 to 1,334 s each on 8 vCPUs (AMD EPYC, Intel Xeon).", "HSE06 relaxation, with a search for lower states, in our DFT code, 13 runs (60 atoms): 112 to 2,588 s each on 8 vCPUs (AMD EPYC, Intel Xeon).", "HSE06 band edges of the host in our DFT code (6 atoms): 7 s on 16 vCPUs (AMD EPYC).", "HSE06 relaxation of the host's own cell in our DFT code (6 atoms): 18 s on 8 vCPUs (AMD EPYC).", "HSE06 band edges of the host in our DFT code (6 atoms): 16 s on 8 vCPUs (AMD EPYC).", "DD-RSH-CAM single point, with a search for lower states, in our DFT code, 2 runs (60 atoms): 227 to 276 s each on 8 vCPUs (AMD EPYC, Intel Xeon).", "DD-RSH-CAM relaxation, with a search for lower states, in our DFT code, 16 runs (60 atoms): 160 to 6,036 s each on 8 vCPUs (AMD EPYC, Intel Xeon).", "DD-RSH-CAM band edges of the host in our DFT code (6 atoms): 8 s on 16 vCPUs (AMD EPYC).", "DD-RSH-CAM relaxation of the host's own cell in our DFT code (6 atoms): 31 s on 8 vCPUs (Intel Xeon).", "DD-RSH-CAM band edges of the host in our DFT code (6 atoms): 13 s on 8 vCPUs (AMD EPYC).", "HSE06 single point of a reference in our DFT code, 2 runs (1 to 2 atoms): 21 to 41 s each on 8 vCPUs (AMD EPYC).", "r²SCAN single point, with a search for lower states, in our DFT code, 8 runs (60 atoms): 35 to 222 s each on 8 vCPUs (AMD EPYC, Intel Xeon).", "r²SCAN single point of a reference in our DFT code, 2 runs (1 to 2 atoms): 3 to 8 s each on 8 vCPUs (AMD EPYC).", "G₀W₀ of the host in our DFT code (6 atoms): 6 s on 16 vCPUs (AMD EPYC).", "G₀W₀ of a doped supercell in our DFT code, 4 runs (60 atoms): 33 to 44 s each on 16 vCPUs (AMD EPYC)."]}